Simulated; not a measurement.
{"formula": "BaTmFe4O7", "space_group": "P2_1", "property": "electric field gradients and quadrupole couplings", "method": {"name": "r²SCAN+U (U = 2.5 eV on Fe)", "program": "our DFT code", "known_error": "In our tests on 74 crystals, none a known magnet or with a U, 83 quadrupole couplings lay typically 10% from the measured ones, but small ones can be far off, and in four salts with nearly degenerate d orbitals Fe's Mössbauer splittings were mostly 1.6 to 3 times too large."}, "notes": ["The gradients are for atoms at rest. Vzz is the tensor's principal value of largest size. A coupling is the size of eQVzz/h, for the isotope's tabulated quadrupole moment Q (Stone, IAEA, INDC(NDS)-0833, 2021). A site's number counts its element's sites in the structure's order.", "The gradients are those of the magnetic state, whose order, uneven filling of the orbitals or slight distortion can give a site a gradient or an asymmetry that the structure's symmetry forbids. Where it makes a site's atoms differ, the largest is given. An NQR line leaves out the hyperfine field of that order, which would split it.", "Any hyperfine field from the 4f moments of Tm is left out.", "The remaining notes are on the crystal's structure and ground state.", "Tm is calculated as trivalent, with its 4f electrons held in the core, so their moment and levels are left out. Its PAW file is pslibrary's, regenerated with an added f projector that was set by agreement with VASP.", "Tm's empty 4f level may really lie below the conduction band, and narrow the gap.", "In our tests on oxides, the gap in r²SCAN with a U missed measured ones by 0.5 eV on average, and was about as often too wide as too narrow.", "r²SCAN+U can choose the wrong magnetic order, or give one to a crystal that really has none.", "With a U, an order of the d orbitals can distort a crystal far more than it really does."], "caution": "Some of these results are doubtful; see the notes after them.", "values": {"sites": {"Ba": {"Vzz_1e21_V_per_m2": -7.55, "asymmetry": 0.37, "isotope": "137Ba", "quadrupole_coupling_size_MHz": 43.1, "highest_NQR_line_MHz": 22.0}, "Tm": {"Vzz_1e21_V_per_m2": null}, "Fe1": {"Vzz_1e21_V_per_m2": 2.05, "asymmetry": 0.9}, "Fe2": {"Vzz_1e21_V_per_m2": -13.1, "asymmetry": 0.52}, "Fe3": {"Vzz_1e21_V_per_m2": 13.3, "asymmetry": 0.32}, "Fe4": {"Vzz_1e21_V_per_m2": 13.6, "asymmetry": 0.81}, "O1": {"Vzz_1e21_V_per_m2": 2.17, "asymmetry": 0.96, "Vzz_axis": "at 31° to its shortest bond (to Fe)", "isotope": "17O", "quadrupole_coupling_size_MHz": 1.34, "highest_NQR_line_MHz": 0.357}, "O2": {"Vzz_1e21_V_per_m2": 1.95, "asymmetry": 0.96, "Vzz_axis": "at 25° to its shortest bond (to Fe)", "isotope": "17O", "quadrupole_coupling_size_MHz": 1.21, "highest_NQR_line_MHz": 0.321}, "O3": {"Vzz_1e21_V_per_m2": -2.07, "asymmetry": 0.81, "Vzz_axis": "at 80° to its shortest bond (to Fe)", "isotope": "17O", "quadrupole_coupling_size_MHz": 1.28, "highest_NQR_line_MHz": 0.349}, "O4": {"Vzz_1e21_V_per_m2": 1.64, "asymmetry": 0.27, "Vzz_axis": "towards a neighbouring Fe", "isotope": "17O", "quadrupole_coupling_size_MHz": 1.02, "highest_NQR_line_MHz": 0.301}, "O5": {"Vzz_1e21_V_per_m2": 2.17, "asymmetry": 0.94, "Vzz_axis": "at 26° to its shortest bond (to Fe)", "isotope": "17O", "quadrupole_coupling_size_MHz": 1.34, "highest_NQR_line_MHz": 0.359}, "O6": {"Vzz_1e21_V_per_m2": -2.65, "asymmetry": 0.27, "Vzz_axis": "at 88° to its shortest bond (to Fe)", "isotope": "17O", "quadrupole_coupling_size_MHz": 1.64, "highest_NQR_line_MHz": 0.485}, "O7": {"Vzz_1e21_V_per_m2": -2.24, "asymmetry": 0.68, "Vzz_axis": "at 78° to its shortest bond (to Fe)", "isotope": "17O", "quadrupole_coupling_size_MHz": 1.39, "highest_NQR_line_MHz": 0.387}}}, "structure": {"cell": {"a": 6.247, "b": 9.094, "c": 6.261, "beta": 90.95}, "sites": [["Ba", "2a", 0.2317, 0, 0.2645], ["Tm", "2a", 0.2453, 0.2525, 0.7506], ["Fe", "2a", 0.0084, 0.8734, 0.7674], ["Fe", "2a", 0.2473, 0.6267, 0.4969], ["Fe", "2a", 0.2834, 0.6305, 0.9736], ["Fe", "2a", 0.496, 0.8714, 0.7343], ["O", "2a", 0.0294, 0.2425, 0.4625], ["O", "2a", 0.0424, 0.7763, 0.0354], ["O", "2a", 0.2204, 0.494, 0.7417], ["O", "2a", 0.2376, 0.4955, 0.2337], ["O", "2a", 0.2434, 0.0024, 0.7219], ["O", "2a", 0.438, 0.2216, 0.0487], ["O", "2a", 0.4637, 0.7757, 0.4384]], "relaxed_in": "r²SCAN+U (U = 2.5 eV on Fe)", "starting_structure": "a calculated one from the Materials Project"}, "ground_state": {"method": "r²SCAN+U", "program": "our DFT code", "energy_above_hull_meV_per_atom": 36, "magnetic_order_without_4f_moments": "ferrimagnetic", "kind_of_order_is_decided_in_this_method": false}, "notes_on_the_results": {"notes": ["In 10²¹ V/m², Vzz comes out as +5.2 (asymmetry 0.51) at Tm. That isn't given as a value, since the 4f electrons are frozen as a round shell, which leaves out their own gradient.", "By Löwdin's projections, O5's p orbital along the axis of Vzz holds 1.69 electrons, and the two across it 1.73 each on average; O6's p orbital along the axis of Vzz holds 1.75 electrons, and the two across it 1.70 each on average; O7's p orbital along the axis of Vzz holds 1.74 electrons, and the two across it 1.71 each on average. These counts move charge from anions to cations, so they compare only between sites with like neighbours, and to about 0.03 electron. In our tests an imbalance of under 0.2 electron followed the gradient poorly.", "Where the asymmetry is near 1, Vzz's sign and axis say little.", "The remaining notes are on the crystal's structure and ground state.", "The crystal's relaxation began in space group I-4 with 13 atoms in the primitive cell, and didn't keep that symmetry.", "The lowest calculated mixture of competing phases rests on the fitted energy of Fe, with which that metal's compounds are usually off by 0.1 eV for each of its atoms, and seldom by over 0.3. Alloys and other metal-rich compounds of Fe are left out in r²SCAN+U, and one of them might lower the mixture.", "The magnetic order is undecided, since the runs disagree on how the lowest states rank.", "Against the structure on which the magnetic orders were first compared, the lowest one's relaxation strains the crystal by up to 2.7% and shifts atoms by up to 0.19 Å.", "The electrons with a U may settle in several states, and this is the lowest that a search found in this cell."]}, "run_times": {"this_property": ["Our DFT code, r²SCAN+U single point with electric field gradients (26 atoms, 100 k-points, spin-polarised): 96 s on 16 vCPUs (AMD EPYC).", "Our DFT code, r²SCAN+U single point (26 atoms, 100 k-points, spin-polarised): 2.4 min on 16 vCPUs (AMD EPYC).", "Together these used 64 vCPU-minutes."]}}